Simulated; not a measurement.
{"formula": "Ag2SnSe3", "space_group": "Fdd2", "property": "orbital make-up of the electronic states", "method": {"name": "r²SCAN+rVV10, with Löwdin's projections of the states", "program": "our DFT code", "known_error": "In our tests on 61 crystals, our DFT code and VASP agreed within 0.05 eV on a centre and 1 point on a share nine times in ten, but another choice of orbitals often changes a share by 10 to 60% of itself, and typically moves a centre by 0.1 eV, or by 0.3 for an early metal's d and 0.7 for a metal's p."}, "notes": ["Our DFT code projects the states on free atoms' orbitals, made orthogonal by Löwdin's method, and our own script averages over energy, so counts and shares are approximate.", "A shell's centre is the mean energy of the middle 80% of its filled states, over all its element's atoms, and its marks are the means around their 10% and 90% points. Its count includes its share of the bonds, so a formally empty shell has one too.", "Energies are from the valence-band top, and states are counted down to −12 eV, or −17 for Sn 5s, Sn 5p and Se 4p. A shell may have gaps between its marks, so its centre is a mean and needn't be a level. Weight in a distant band can pull a mark far out, and the centre too.", "The shares of the highest filled and the lowest empty state are means over any states that are degenerate with them. Those within 0.3 eV can differ, since a flatter band nearby can outweigh that state.", "The rest of the states lies in shells that aren't named, such as most elements' outer s, or in no orbital, as between the atoms. Most metals' empty p shells aren't projected on, so their neighbours' counts and shares take in part of that weight.", "These states are calculated without spin–orbit coupling, which would split Se 4p and Sn 5p.", "The remaining notes are on the crystal's structure and ground state.", "r²SCAN+rVV10 puts Cu's and Ag's filled d levels too high, so such a compound's gap is typically 0.6 to 1.1 eV too narrow, and can close."], "caution": "The crystal's structure or ground state is in some doubt; see the notes after the results.", "structure": {"cell": {"a": 8.654, "b": 26.114, "c": 11.165}, "sites": [["Ag", "8a", 0, 0, 0], ["Ag", "8a", 0, 0, 0.4082], ["Ag", "16b", 0.0912, 0.1908, 0.4692], ["Sn", "16b", -0.0194, 0.3372, 0.468], ["Se", "16b", -0.0308, 0.4189, 0.3344], ["Se", "16b", 0.0478, 0.0952, 0.363], ["Se", "16b", 0.0284, 0.2409, 0.8351]], "relaxed_in": "r²SCAN+rVV10", "starting_structure": "a calculated one from the Alexandria database"}, "values": {"filled_shells": {"Ag 4d": {"electrons_per_atom": 9.8, "centre_eV": -3.61, "lower_mark_eV": -4.7, "upper_mark_eV": -2.0}, "Sn 5s": {"electrons_per_atom": 1.3, "centre_eV": -8.4, "lower_mark_eV": -14.0, "upper_mark_eV": -5.4}, "Sn 5p": {"electrons_per_atom": 2.1, "centre_eV": null, "lower_mark_eV": null, "upper_mark_eV": -2.0}, "Se 4p": {"electrons_per_atom": 4.6, "centre_eV": -2.97, "lower_mark_eV": -5.6, "upper_mark_eV": -0.7}}, "shares_within_0.3_eV_of_the_valence_band_top_percent": {"Se 4p": 66, "Ag 4d": 25, "Sn 5p": 1, "Sn 5s": 1, "the rest": 7}, "shares_within_0.3_eV_of_the_conduction_band_bottom_percent": {"Se 4p": 41, "Sn 5s": 20, "Ag 4d": 5, "Sn 5p": 3, "the rest": 31}, "shares_of_the_highest_filled_state_percent": {"Se 4p": 66, "Ag 4d": 27, "Sn 5s": 1, "the rest": 6}, "shares_of_the_lowest_empty_state_percent": {"Se 4p": 34, "Sn 5s": 21, "Ag 4d": 5, "Sn 5p": 3, "the rest": 36}}, "ground_state": {"method": "r²SCAN+rVV10", "program": "our DFT code", "energy_above_hull_meV_per_atom": 18, "magnetic_order": "none"}, "notes_on_the_results": {"notes": ["Part of Sn 5p lies far down, among the s bands, which pull its lower mark down to −13.3 eV, and can pull its centre too, which comes out at −5.44 eV, so neither is given as a value.", "The remaining notes are on the crystal's structure and ground state.", "The crystal's relaxation moved far from the starting structure."]}, "run_times": {"this_property": ["Our DFT code, r²SCAN+rVV10 single point with density of states (24 atoms, 5×5×5 k-mesh, 9×9×9 k-mesh for the density of states): 6.0 min on 16 vCPUs (AMD EPYC)."]}}